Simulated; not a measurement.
{"formula": "LiCaYBr6", "space_group": "P-31c", "property": "point defect", "of": {"defect": "O on Br's site"}, "method": {"name": "HSE06 supercell at one k-point, with the atoms held where r²SCAN+rVV10 left them after a search in PBEsol, and corrected for its size", "program": "VASP 6.6.1, with our DFT code for the band gap and the permittivities, and pydefect 0.10.1 for the correction", "known_error": "Only two deep acceptors' levels were checked, which were 0.06 and 0.13 eV deeper than measured; it binds localised holes less deeply than our study in r²SCAN, by up to 2 eV in the widest gaps."}, "notes": ["Charges from +3 to −1 were calculated, in a supercell of 54 atoms whose images lie 12.0 Å apart. There, at one mean-value k-point, away from Γ, VASP relaxed 15 defect structures with PBEsol, and then, with r²SCAN+rVV10, the best at each charge that the defect held. A relaxation stops, often at its first step in the second functional, once it is predicted to gain under 4 meV more in the first or 8 meV in the second, and that gain is counted. One that runs out of steps may have up to 50 meV left. The size correction (after Kumagai and Oba) uses a static permittivity of 8.3 to 8.7 by axis.", "The remaining notes are on the crystal's structure and ground state.", "The gap of a halide in r²SCAN+rVV10 is typically 25 to 35% too narrow, by our tests."], "caution": "Some of these results are doubtful; see the notes after them.", "structure": {"cell": {"a": 6.932, "c": 12.756}, "sites": [["Li", "2c", "1/3", "2/3", 0.25], ["Ca", "2b", 0, 0, 0], ["Y", "2d", "2/3", "1/3", 0.25], ["Br", "12i", 0.0074, 0.3499, 0.127]], "relaxed_in": "r²SCAN+rVV10", "starting_structure": "a calculated one from the Alexandria database"}, "values": {"host_band_gap_eV": 5.22, "stable_charges": [1, -1], "transition_levels": [{"charges": "+1/-1", "above_valence_band_eV": 0.94, "below_conduction_band_eV": 4.28}]}, "ground_state": {"method": "r²SCAN+rVV10", "program": "our DFT code", "energy_above_hull_meV_per_atom": 9, "magnetic_order": "none"}, "notes_on_the_results": {"notes": ["VASP then ran HSE06 on three of the defect's structures and on the perfect cell, with the atoms held. Those are the states that were stable in r²SCAN or might become so, and the hybrid hasn't tested any other charge. The valence-band top is the perfect cell's highest level, moved by r²SCAN's step from its k-point to the true top, and the gap of 5.2 eV is HSE06's by our DFT code.", "As the Fermi level rises through the gap, the defect's charge goes from +1 to −1. (+1/−1) lies 0.94 eV above the valence-band top and 4.28 eV below the conduction-band bottom. It takes more than one electron at once (negative U), and there the charge 0 lies 0.30 eV higher.", "Counting from the valence-band top, the study from r²SCAN+rVV10's energies, in the same gap, has (+1/0) unsettled at 0.26 eV; (0/−1) at 1.33 eV. That study's energy at a charge of 0 isn't plain r²SCAN's, whose self-interaction tends to spread a carrier. The trapped hole's energy is taken from its orbital, as calculated in the same structure without that carrier.", "At a charge of −1, it has 1 Li at 1.90 Å, 1 Y at 2.03 Å and 1 Ca at 2.14 Å, where Br had 1 Li at 2.73 Å, 1 Y at 2.79 Å and 1 Ca at 2.90 Å, and lies 0.4 Å off the site, and one Ca atom has moved 1.0 Å towards the defect's site. At a charge of +1, it has 1 Br at 1.86 Å, 1 Li at 1.94 Å and 1 Y at 2.18 Å, where Br had 1 Li at 2.73 Å, 1 Y at 2.79 Å and 1 Ca at 2.90 Å (of which 1 Ca is now 5.57 Å away), and lies 2.4 Å off the site.", "At a charge of +1, HSE06 leaves a force of 0.8 eV/Å, net of any in the perfect cell, on an atom, so that state might gain up to some tenths of an eV by relaxing. With self-interaction taken out, the study in r²SCAN traps a hole 1.33 eV from the valence-band top, at a charge of 0. Methods can differ by half an eV or more on such a carrier, even on one structure.", "At a charge of +1 it has moved so far that it is really an interstitial beside a vacancy. Only the nearest neighbours are listed, so longer bonds may be left out.", "HSE06 often makes so wide a gap too narrow, by a few tenths of an eV or, in the widest, by over 2 eV, so levels may lie further from one edge or both than is given, and one just inside the true gap may be missed."]}, "run_times": {"this_property": ["Our DFT code, r²SCAN single point, 2 runs (18 atoms): 13 s (32 k-points) and 17 s (75 k-points) on 4 vCPUs (Intel Xeon).", "Our DFT code, r²SCAN single point with band energies (18 atoms, 32 k-points, bands at 25 k-points): 7 s on 16 vCPUs (Intel Xeon).", "Our DFT code, r²SCAN single point with band energies, 2 runs (18 atoms): 18 s (48 k-points, bands at 4 k-points) and 19 s (32 k-points, bands at 9 k-points) on 4 vCPUs (Intel Xeon).", "Our DFT code, HSE06 single point (18 atoms, 12 k-points): 29 s on 16 vCPUs (Intel Xeon).", "Our DFT code, r²SCAN DFPT Γ-point phonons, permittivity and Born charges with their ground state (18 atoms, 32 k-points, further k-points of its own for the field's response): 39 s on 16 vCPUs (Intel Xeon).", "pydefect, finite-size charge corrections, 26 runs: 2 to 4 s each on 4 vCPUs, summing to 63 s.", "Its runs, timed or not, include those on the perfect crystal, and the semilocal search for the defect's structures."]}}